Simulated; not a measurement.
{"material": "amorphous SiO₂/largely crystalline HfO₂ with an oxide layer of Mo, at 3.6×10¹⁴ cations/cm²", "family": "thinner and thicker dipole layers between amorphous silica and largely crystalline hafnia", "design": {"dopant": "Mo", "codopant": null, "share": 50, "cations": 4}, "added_cations_1e14_per_cm2": {"Mo": 3.63}, "method": "Learned potentials made this structure. NEP89 quenched the two films, and PET-MAD relaxed them, and then, with every mass set to 25 u, melted the middle of the stack at 5000 K, held it at 3200 K for 4.5 ps, cooled it to 1400 K in 9 ps and then to 100 K, and relaxed it. r²SCAN at 500 eV (PAW, Γ point, dipole correction) then relaxed it for up to 12 steps, towards 0.12 eV/Å. Atoms tagged 0 stayed where the potentials put them, and those tagged 2 moved as one body. The undoped stacks' and crystalline oxides' values were calculated beforehand in the DFT code, with the same PAW files. A threshold shift is the vacuum step of a blank, which is the same stack with a layer of HfO₂, less this stack's. The blank's layer has as many cations as this one. What HSE06 adds to the blank is taken from a blank with eight. No cell was tested for whether bonds still join the silica to the hafnia.", "check_against_measurements": "At this dose the method failed its check. With La, Al and Y, mean shifts from the blank were 0.165 V off, where predicting no shift gives 0.166, though the three came out in the measured order. From the stack with no layer, which wasn't the check's zero, they were 0.05 V off. The measured values were interpolated or scaled from other doses, and the other elements and quantities are unchecked at this one. No measured shift was compared for Mo.", "limits": "There is no silicon channel, gate metal or fixed charge, and the layer was put at the interface by hand. The potentials have no explicit long-range electrostatics. PET-MAD's energies favour large dipoles more than r²SCAN's do, so it probably exaggerates differences between layers. The slab's free faces can set its gap. The melt's height is fixed by an assumed volume for each oxide, which the added thickness mostly repeats.", "note": "This is one small glass. Its step scatters from glass to glass by 0.6 to 1.2 V, depending on the layer, so only the mean of many is a prediction. A state's shares are as the DFT code divides it among the atoms, and another division would give other shares.", "zero_of_the_shifts": "The blank only adds HfO₂ to HfO₂, which should shift nothing, yet its vacuum step lies 0.21 ± 0.05 V from that of the stack with no layer, for an unknown cause. So the zero of these shifts is unsure by about that much, and those from the blank were mostly more negative than the measured ones. This layer's mean shift is negative from the blank and positive from the stack with no layer, so the calculation doesn't show which way it moves a threshold.", "r2SCAN": {"vacuum_step_hafnia_less_silica_eV": -0.703, "slab_gap_eV": 2.657, "highest_filled_state_shares": {"Si": 0.0, "O": 0.95, "Hf": 0.04, "Mo": 0.02}, "lowest_empty_state_shares": {"Si": 0.02, "O": 0.4, "Hf": 0.01, "Mo": 0.57}, "threshold_shift_V": 0.036, "largest_force_left_eV_per_angstrom": 0.102, "dopants": {"Mo": {"effective_coordination_number": 3.69, "oxygen_bond_angstrom": 1.764, "share_of_its_oxygens_on_Si": 0.25, "share_of_its_oxygens_on_Hf": 0.56}}, "Si_O_Si_bridges": 42, "oxygens_on_one_Si": 12, "O_O_bonds": 0}, "structure_from_the_learned_potentials": {"cell_angstrom": [10.5, 10.5, 29.0], "elements": "Si O Si O O O O O O Si O O Si O O O Si O O O Si O O O Si O O O O O Si O Si Si Si Si Si Si O O O O O Si Si O O O Si O O Si O Si Si O O Si O Si O O O O Si O O O O O Si O O O O Hf O O O O Hf O O Hf O Hf Hf O O O O O Hf O Hf O Hf O Hf Hf Hf O Hf O Hf O Hf O Hf O O Hf O O Hf O Hf O O O O O O Hf Hf Hf Hf O O O O Hf O O O O O O O O O Hf O O O O Mo Mo O O Mo O O O O O O O Mo O", "tags": "1101011001111011100000001111101011110001110010010010100110011011100100011222211212221212111121121112121222112221121122111211122112222222111122121111111111111111", "positions_angstrom": [[1.72, 5.902, 13.792], [10.102, 1.825, 11.704], [9.562, 9.841, 6.671], [9.936, 7.096, 11.826], [8.583, 8.67, 6.063], [6.058, 8.743, 14.884], [2.146, 1.525, 12.2], [3.155, 3.699, 8.226], [9.185, 4.072, 5.966], [3.897, 5.819, 11.662], [1.441, 0.257, 10.0], [0.211, 9.519, 12.221], [7.875, 8.334, 9.771], [2.905, 9.26, 7.959], [3.728, 9.43, 10.442], [5.892, 3.239, 10.207], [2.363, 9.448, 9.564], [1.441, 1.63, 7.662], [7.373, 2.01, 6.146], [2.531, 6.176, 7.676], [7.741, 3.559, 6.597], [5.068, 5.57, 7.956], [2.299, 7.861, 5.736], [6.284, 1.317, 8.417], [1.086, 1.56, 10.972], [1.329, 2.832, 9.972], [9.437, 8.75, 9.904], [2.986, 2.859, 14.398], [4.94, 2.307, 12.493], [8.574, 0.166, 7.688], [7.03, 9.782, 12.056], [7.752, 3.458, 8.253], [4.087, 9.005, 11.973], [6.974, 2.491, 9.274], [5.919, 3.445, 11.823], [8.465, 1.888, 11.708], [7.122, 0.737, 7.161], [2.515, 6.272, 6.058], [0.587, 4.054, 7.682], [3.037, 9.657, 13.023], [10.137, 5.581, 17.141], [3.582, 5.618, 10.087], [2.121, 0.061, 5.758], [1.067, 1.28, 6.093], [8.338, 7.068, 12.123], [4.037, 5.784, 5.582], [10.129, 0.573, 5.758], [1.442, 8.208, 10.176], [3.575, 5.255, 8.51], [0.416, 9.106, 7.183], [5.188, 4.88, 12.096], [7.108, 8.424, 6.762], [7.738, 6.114, 13.263], [5.492, 5.781, 6.396], [1.964, 9.177, 6.633], [7.058, 9.544, 10.454], [5.466, 9.757, 12.403], [1.657, 3.068, 8.398], [7.347, 8.009, 8.322], [2.627, 0.064, 16.73], [7.623, 6.982, 10.672], [6.373, 9.893, 6.603], [4.274, 7.375, 12.04], [4.132, 4.419, 19.793], [0.068, 8.418, 11.034], [0.985, 2.749, 5.384], [1.237, 5.369, 5.51], [8.126, 1.799, 10.146], [6.233, 7.219, 6.13], [6.572, 4.59, 6.069], [0.334, 4.105, 6.081], [7.795, 8.508, 12.801], [2.892, 1.457, 17.615], [2.393, 8.151, 21.796], [0.63, 3.217, 23.611], [4.142, 7.037, 22.082], [5.888, 5.63, 21.597], [0.759, 1.644, 19.914], [5.648, 1.44, 17.7], [7.646, 0.41, 23.548], [5.975, 10.439, 16.14], [4.138, 3.221, 23.609], [0.636, 0.408, 23.554], [4.136, 1.786, 22.084], [7.845, 0.597, 12.482], [0.642, 7.034, 22.089], [6.934, 3.007, 16.58], [7.634, 3.22, 23.607], [10.482, 9.038, 15.612], [5.381, 6.553, 17.737], [0.753, 6.559, 19.89], [9.523, 4.026, 19.265], [9.384, 4.37, 23.184], [6.79, 1.532, 15.344], [5.877, 5.562, 19.46], [2.38, 0.374, 21.599], [3.91, 5.544, 16.452], [5.407, 6.098, 14.991], [9.313, 2.055, 19.162], [2.384, 4.369, 23.184], [4.299, 8.299, 18.261], [5.886, 2.902, 21.789], [9.476, 5.953, 19.228], [4.134, 5.661, 23.55], [0.632, 1.784, 22.082], [4.148, 8.469, 23.611], [4.244, 3.047, 18.265], [4.149, 6.967, 19.958], [5.887, 4.371, 23.178], [7.642, 8.47, 23.609], [5.892, 8.154, 21.787], [1.211, 9.364, 13.934], [8.502, 2.295, 17.443], [9.385, 5.63, 21.603], [2.57, 5.734, 19.364], [7.548, 1.448, 19.952], [9.395, 9.622, 23.18], [9.395, 8.152, 21.795], [9.858, 0.169, 18.156], [4.005, 9.647, 16.642], [6.295, 3.886, 18.522], [0.647, 8.467, 23.616], [1.871, 9.746, 17.954], [5.815, 0.388, 19.46], [2.374, 0.51, 19.475], [7.637, 1.786, 22.078], [5.895, 9.619, 23.179], [7.633, 6.516, 19.882], [7.952, 9.793, 16.415], [5.889, 0.377, 21.597], [7.633, 5.662, 23.556], [7.642, 7.037, 22.083], [4.138, 0.41, 23.552], [2.383, 2.898, 21.799], [9.39, 0.377, 21.592], [2.378, 5.626, 21.601], [6.094, 9.389, 18.17], [2.854, 6.94, 17.703], [2.53, 5.42, 12.46], [0.247, 5.208, 14.097], [0.636, 5.659, 23.561], [2.393, 9.619, 23.184], [1.97, 0.264, 15.276], [9.384, 2.904, 21.79], [4.025, 9.704, 19.67], [8.223, 4.23, 15.494], [9.98, 4.568, 15.698], [9.487, 9.313, 17.105], [4.55, 0.722, 14.703], [0.277, 3.128, 16.016], [6.789, 7.126, 14.644], [7.506, 3.16, 12.253], [2.735, 4.396, 17.787], [9.356, 7.895, 18.132], [4.127, 1.683, 19.908], [7.875, 7.004, 15.92], [2.597, 5.564, 15.072], [4.895, 3.778, 16.441], [3.565, 1.567, 13.527], [1.509, 7.489, 13.76]]}, "structure_after_r2SCAN": {"cell_angstrom": [10.5, 10.5, 29.0], "elements": "Si O Si O O O O O O Si O O Si O O O Si O O O Si O O O Si O O O O O Si O Si Si Si Si Si Si O O O O O Si Si O O O Si O O Si O Si Si O O Si O Si O O O O Si O O O O O Si O O O O Hf O O O O Hf O O Hf O Hf Hf O O O O O Hf O Hf O Hf O Hf Hf Hf O Hf O Hf O Hf O Hf O O Hf O O Hf O Hf O O O O O O Hf Hf Hf Hf O O O O Hf O O O O O O O O O Hf O O O O Mo Mo O O Mo O O O O O O O Mo O", "tags": "1101011001111011100000001111101011110001110010010010100110011011100100011222211212221212111121121112121222112221121122111211122112222222111122121111111111111111", "positions_angstrom": [[2.034, 5.824, 13.804], [10.212, 1.771, 11.692], [9.562, 9.841, 6.671], [10.175, 6.967, 11.707], [8.583, 8.67, 6.063], [6.448, 8.545, 14.83], [2.248, 1.514, 12.288], [3.155, 3.699, 8.226], [9.185, 4.072, 5.966], [4.062, 5.752, 11.63], [1.629, 0.254, 10.051], [0.369, 9.403, 12.189], [8.035, 8.248, 9.719], [2.905, 9.26, 7.959], [3.932, 9.387, 10.38], [5.958, 3.178, 10.229], [2.517, 9.45, 9.577], [1.441, 1.63, 7.662], [7.373, 2.01, 6.146], [2.531, 6.176, 7.676], [7.741, 3.559, 6.597], [5.068, 5.57, 7.956], [2.299, 7.861, 5.736], [6.284, 1.317, 8.417], [1.23, 1.551, 11.022], [1.395, 2.815, 9.984], [9.608, 8.647, 9.822], [3.227, 2.691, 14.559], [5.014, 2.245, 12.501], [8.574, 0.166, 7.688], [7.252, 9.646, 12.042], [7.752, 3.458, 8.253], [4.301, 8.935, 11.903], [7.028, 2.455, 9.282], [6.014, 3.358, 11.843], [8.577, 1.806, 11.693], [7.122, 0.737, 7.161], [2.515, 6.272, 6.058], [0.587, 4.054, 7.682], [3.255, 9.619, 12.935], [10.538, 5.348, 17.13], [3.65, 5.588, 10.078], [2.121, 0.061, 5.758], [1.067, 1.28, 6.093], [8.584, 6.912, 12.002], [4.037, 5.784, 5.582], [10.129, 0.573, 5.758], [1.631, 8.181, 10.148], [3.575, 5.255, 8.51], [0.416, 9.106, 7.183], [5.355, 4.835, 12.074], [7.108, 8.424, 6.762], [8.045, 5.922, 13.133], [5.492, 5.781, 6.396], [1.964, 9.177, 6.633], [7.262, 9.455, 10.443], [5.692, 9.61, 12.391], [1.657, 3.068, 8.398], [7.347, 8.009, 8.322], [3.041, -0.143, 16.648], [7.828, 6.864, 10.573], [6.373, 9.893, 6.603], [4.436, 7.309, 11.978], [4.602, 4.172, 19.716], [0.241, 8.337, 10.968], [0.985, 2.749, 5.384], [1.237, 5.369, 5.51], [8.198, 1.757, 10.131], [6.233, 7.219, 6.13], [6.572, 4.59, 6.069], [0.334, 4.105, 6.081], [8.028, 8.335, 12.723], [3.37, 1.227, 17.532], [2.871, 7.882, 21.716], [1.108, 2.948, 23.531], [4.62, 6.768, 22.003], [6.365, 5.362, 21.517], [1.232, 1.413, 19.834], [6.118, 1.198, 17.628], [8.124, 0.141, 23.468], [6.373, 10.236, 16.063], [4.616, 2.952, 23.53], [1.114, 0.139, 23.474], [4.613, 1.517, 22.005], [8.038, 0.473, 12.462], [1.12, 6.765, 22.01], [7.382, 2.757, 16.507], [8.111, 2.951, 23.527], [10.87, 8.889, 15.576], [5.818, 6.284, 17.642], [1.23, 6.319, 19.819], [10.006, 3.789, 19.219], [9.862, 4.101, 23.104], [7.229, 1.287, 15.253], [6.338, 5.315, 19.375], [2.858, 0.105, 21.519], [4.344, 5.309, 16.374], [5.823, 5.889, 14.924], [9.774, 1.825, 19.102], [2.862, 4.1, 23.104], [4.75, 8.053, 18.184], [6.363, 2.633, 21.709], [9.942, 5.711, 19.191], [4.612, 5.392, 23.471], [1.11, 1.515, 22.002], [4.626, 8.2, 23.531], [4.706, 2.812, 18.184], [4.629, 6.722, 19.873], [6.365, 4.102, 23.098], [8.119, 8.201, 23.529], [6.37, 7.885, 21.708], [1.456, 9.264, 13.86], [8.978, 2.104, 17.373], [9.863, 5.361, 21.524], [3.034, 5.488, 19.292], [8.003, 1.203, 19.865], [9.873, 9.353, 23.1], [9.873, 7.883, 21.716], [10.243, -0.076, 18.153], [4.403, 9.421, 16.552], [6.762, 3.647, 18.432], [1.124, 8.198, 23.537], [2.248, 9.57, 17.857], [6.274, 0.137, 19.393], [2.831, 0.269, 19.396], [8.115, 1.517, 21.998], [6.372, 9.35, 23.1], [8.088, 6.264, 19.803], [8.337, 9.569, 16.395], [6.367, 0.108, 21.517], [8.111, 5.393, 23.476], [8.119, 6.768, 22.004], [4.616, 0.141, 23.473], [2.861, 2.629, 21.719], [9.868, 0.108, 21.513], [2.856, 5.357, 21.521], [6.525, 9.133, 18.102], [3.302, 6.705, 17.636], [2.736, 5.299, 12.441], [0.569, 5.141, 14.113], [1.114, 5.39, 23.481], [2.871, 9.35, 23.105], [2.362, 0.116, 15.199], [9.862, 2.635, 21.711], [4.457, 9.455, 19.574], [8.6, 4.021, 15.411], [10.345, 4.379, 15.662], [9.876, 9.092, 17.077], [4.894, 0.616, 14.666], [0.681, 2.943, 15.883], [7.177, 6.937, 14.551], [7.592, 3.039, 12.265], [3.19, 4.157, 17.715], [9.793, 7.673, 18.103], [4.596, 1.433, 19.828], [8.328, 6.808, 15.775], [2.987, 5.493, 15.027], [5.343, 3.539, 16.354], [3.739, 1.423, 13.615], [1.822, 7.41, 13.702]]}, "run_times": ["melt and quench of 2 cells with the learned potential PET-MAD, 64 runs (160 atoms): 2,015 to 5,347 s each on 4 vCPUs (AMD EPYC, Intel Xeon).", "r²SCAN relaxation, 128 runs (160 atoms): 120 to 696 s each on 16 vCPUs (AMD EPYC, Intel Xeon).", "HSE06 single point, 4 runs (160 atoms): 704 to 788 s each on 16 vCPUs (AMD EPYC, Intel Xeon)."]}